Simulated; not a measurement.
{"formula": "HfZrCuSb3", "space_group": "P-4m2", "property": "random alloy", "of": {"alloy": "(Hf1-xZrx)2CuSb3", "x": 0.5}, "method": {"name": "r²SCAN on a special quasirandom cell of 60 atoms, at 0 K and without the entropy of mixing", "program": "The DFT code, and icet 4.0 for the arrangement", "known_error": "We have no test on such alloys, and in our tests on eight alloys of two metals, the mixing energy missed the measured or fitted one by 17 meV per atom on average, and by 48 in Cu–Au."}, "notes": ["Neither end member was found to have moments, and the cell was calculated without spin.", "The distances are means over each shared site's 9 nearest atoms.", "The formation energy is relative to hcp Hf, ω-Zr (lower in r²SCAN than its usual form), fcc Cu and rhombohedral Sb."], "values": {"mixing_energy_meV_per_atom": -0.2, "interaction_parameter_eV_per_shared_site": -0.002, "formation_energy_eV_per_atom": -0.463, "density_g_per_cm3": 8.81, "volume_Å3_per_atom": 21.94, "volume_above_vegards_law_percent": 0.0, "mean_nearest_neighbour_distances_Å": {"Hf–Cu": 2.98, "Hf–Sb": 2.97, "Zr–Cu": 3.0, "Zr–Sb": 2.98}}, "structure": {"cell": {"a": 3.915, "c": 8.591}, "sites": [[{"Hf": 0.5, "Zr": 0.5}, "2g", 0, 0.5, 0.2628], ["Cu", "1a", 0, 0, 0], ["Sb", "1b", 0.5, 0.5, 0], ["Sb", "2g", 0, 0.5, 0.6233]], "relaxed_in": "r²SCAN", "starting_structure": "one between the relaxed Hf2CuSb3 and Zr2CuSb3, both begun in the structure of Hf2CuSb3, which is a measured one from the Crystallography Open Database"}, "ground_state": {"method": "r²SCAN", "program": "dft", "energy_above_hull_meV_per_atom": 64}, "notes_on_the_results": {"notes": ["Among measured and predicted phases the hull is of ZrSb2 (Pnnm), HfSb (Cmcm) and Cu, and lies 64 meV per atom below the end members in this structure, from which the mixing energy is taken.", "The mixing energy takes the end members on the cell's own k-points, and would be −1.1 meV per atom with them on their usual meshes. In our tests on small cells of metals, the k-points left errors of up to 4 meV per atom in the mixing energy.", "The structure is the supercell's average, in Hf2CuSb3's symmetry, and the atoms lie up to 0.03 Å from its sites. A learned potential took the relaxation's first steps, and DFT finished it."]}, "run_times": {"this_property": ["r²SCAN single point, 10 runs: from 7 s (6 atoms, 64 k-points, spin-polarised) to 64 s (12 atoms, 128 k-points, spin-polarised, light settings) on 4 vCPUs (AMD EPYC), summing to 3.8 min.", "r²SCAN single point (12 atoms, 128 k-points, spin-polarised, light settings): 21 s on 16 vCPUs (AMD EPYC).", "r²SCAN relaxation (6 atoms, 294 k-points, 4 steps): 23 s on 4 vCPUs (AMD EPYC).", "r²SCAN relaxation (6 atoms, 648 k-points, 4 steps): 12 s on 16 vCPUs (AMD EPYC).", "r²SCAN single point with band energies (6 atoms, 384 k-points, bands at 164 k-points): 19 s on 4 vCPUs (AMD EPYC).", "r²SCAN single point with density of states (6 atoms, 144 k-points, 1,152-point k-mesh for the density of states): 15 s on 4 vCPUs (AMD EPYC).", "r²SCAN+SOC single point with density of states (6 atoms, 144 k-points, 1,152-point k-mesh for the density of states): 27 s on 16 vCPUs (AMD EPYC).", "The learned potential PET-MAD, first guess at the structure, which DFT may not use (6 atoms): 14 s on 4 vCPUs (AMD EPYC).", "r²SCAN single point, 12 runs: from 8 s (6 atoms, 256 k-points, light settings) to 38 s (12 atoms, 128 k-points, spin-polarised, light settings) on 4 vCPUs (AMD EPYC), summing to 4.2 min.", "r²SCAN single point, 2 runs: 16 s (12 atoms, 128 k-points, spin-polarised, light settings) and 5.2 min (60 atoms, 4×4×4 k-mesh) on 16 vCPUs (AMD EPYC).", "r²SCAN relaxation (6 atoms, 294 k-points, 5 steps): 27 s on 4 vCPUs (AMD EPYC).", "r²SCAN relaxation, 2 runs (4 steps): 12 s (6 atoms, 648 k-points) and 2.9 min (60 atoms, 3×3×3 k-mesh) on 16 vCPUs (AMD EPYC).", "r²SCAN single point with band energies (6 atoms, 384 k-points, bands at 164 k-points): 21 s on 4 vCPUs (AMD EPYC).", "The learned potential PET-MAD, relaxations of the shaken end members, with the choice of their supercell (60 atoms): 40 s on 4 vCPUs (AMD EPYC).", "icet and the learned potential PET-MAD, search for a special quasirandom structure, and its relaxation to start DFT from (60 atoms): 36 s on 4 vCPUs (AMD EPYC).", "Together these used 3.3 vCPU-hours.", "Of these, the runs added for a random alloy's supercell (methods run: r²SCAN, a learned potential) used 3.1 vCPU-hours.", "A calculation may also rest on runs that weren't added for it.", "Its runs, timed or not, include those on its pure end members."]}}